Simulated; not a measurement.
{"material": "amorphous Ti₆₄Hf₁₄Nb₁₃Si₉ oxide", "nominal_atomic_percent": {"Hf": 4.57, "Nb": 4.24, "O": 67.37, "Si": 2.94, "Ti": 20.88}, "how_its_cells_were_made": "The learned potential PET-MAD-S 1.6 cooled 6 melts of about 100 atoms (starting temperature 3000 to 3300 K) at 66 to 74 K/ps, with its pressure corrected to DFT's, to 45% of their starting temperature, and then to 300 K in a few ps. VASP, in r²SCAN+rVV10 without spin, then relaxed each glass's atoms and volume at 0 K. Springs kept the hot anions from pairing. So fast a quench leaves more disorder than a real glass has, and the composition may really crystallise or unmix.", "cell": "Number 3 of 6. One cell's values scatter about the glass's.", "atoms_in_the_cell": {"Hf": 5, "Nb": 4, "O": 68, "Si": 3, "Ti": 21}, "structure": {"method": "A learned potential's quench, last relaxed in r²SCAN+rVV10 by our DFT code.", "cubic_cell_side_angstrom": 10.664, "positions_angstrom": {"Hf": [[7.39, 9.92, 5.75], [1.78, 7.39, 7.24], [9.68, 3.36, 9.58], [0.56, 6.05, 4.1], [8.41, 9.28, 0.62]], "Nb": [[7.33, 4.42, 7.6], [8.76, 6.91, 6.39], [5.42, 6.98, 4.73], [7.06, 0.78, 9.17]], "O": [[10.17, 5.32, 9.56], [2.38, 7.59, 0.12], [2.42, 0.4, 8.9], [1.86, 5.0, 0.58], [5.83, 3.16, 3.37], [2.8, 10.07, 5.72], [6.22, 3.37, 6.25], [8.86, 3.43, 7.69], [5.44, 8.57, 1.68], [6.61, 9.86, 10.28], [8.88, 5.28, 1.12], [10.53, 6.62, 6.93], [7.25, 0.21, 1.75], [0.07, 0.21, 7.67], [4.99, 0.68, 8.62], [1.78, 7.55, 5.21], [8.77, 8.85, 7.08], [7.62, 3.08, 1.6], [3.3, 3.54, 2.32], [5.5, 9.62, 6.42], [5.31, 4.78, 8.2], [7.91, 5.29, 5.93], [1.53, 4.87, 5.33], [3.32, 2.25, 4.44], [4.27, 8.24, 4.12], [5.04, 7.12, 9.82], [7.02, 7.73, 5.62], [6.73, 1.05, 4.65], [4.55, 1.42, 6.41], [1.02, 1.47, 2.88], [9.24, 5.32, 3.51], [9.27, 7.95, 2.1], [9.68, 7.49, 4.66], [9.73, 10.33, 2.04], [6.51, 6.38, 3.13], [2.8, 10.27, 2.75], [3.67, 3.96, 6.59], [0.33, 2.53, 5.31], [1.1, 9.93, 0.27], [8.88, 2.3, 3.43], [7.69, 9.27, 3.84], [4.51, 5.34, 4.24], [3.6, 2.88, 9.18], [3.86, 10.12, 0.07], [5.73, 4.74, 0.91], [0.76, 9.37, 3.58], [3.91, 6.2, 1.73], [7.44, 7.22, 0.65], [5.52, 1.74, 0.17], [2.05, 2.01, 7.01], [0.59, 2.35, 9.13], [0.87, 8.56, 8.62], [10.4, 3.08, 0.87], [2.56, 1.73, 0.91], [8.95, 10.47, 9.7], [0.62, 4.19, 2.88], [9.33, 8.06, 9.87], [1.49, 6.78, 2.53], [3.27, 8.76, 8.07], [9.44, 10.62, 4.98], [2.71, 5.9, 8.05], [8.15, 2.07, 10.11], [7.64, 4.58, 9.69], [7.55, 0.5, 7.45], [4.59, 6.6, 6.42], [6.41, 2.72, 8.66], [4.98, 0.9, 2.56], [7.97, 6.35, 8.14]], "Si": [[2.37, 6.42, 1.22], [1.21, 1.25, 8.14], [4.06, 5.38, 7.36]], "Ti": [[9.88, 9.44, 8.46], [4.07, 10.24, 7.2], [5.43, 2.31, 5.05], [6.59, 3.35, 0.04], [8.2, 6.49, 2.38], [10.29, 1.4, 4.22], [2.11, 3.17, 5.61], [1.53, 3.47, 1.44], [4.74, 2.71, 7.78], [7.07, 1.68, 2.78], [4.76, 4.59, 2.63], [3.27, 1.45, 2.76], [2.54, 9.07, 4.32], [0.96, 10.44, 1.99], [5.49, 6.85, 0.69], [8.74, 6.28, 9.95], [9.39, 3.85, 2.29], [9.46, 9.14, 3.64], [3.71, 1.34, 10.12], [2.4, 9.15, 9.86], [5.42, 10.2, 1.16]]}}, "density": {"method": "The volume that VASP's r²SCAN+rVV10 gave after the learned potential's quench.", "known_error": "It was 4% from the measured density (root mean square) in 45 oxide glasses and dense films.", "g_per_cm3": 4.71}, "thermal_conductivity": {"method": "Calculated by the harmonic theory of Allen and Feldman, in r²SCAN+rVV10 without spin, by our plane-wave PAW DFT code. That relaxed the cell's atoms again at its volume, to 0.003 eV/Å, and found its force constants by perturbation theory, at 500 eV and Γ. They were interpolated to 4×4×4 wavevectors, with the long-ranged forces of the Born charges. A mode's diffusivity sums its couplings to the others by the heat flux, and we gave that sum's delta function a Gaussian's standard deviation of 1.2 meV, which is four spacings of the lower half of the modes. The modes have Bose–Einstein statistics, and the structure is frozen at every temperature. Anharmonicity, the long free paths of sound waves, any electrons' heat and a film's interfaces are left out.", "known_error": "It usually reads low, and it failed its check on films. For about 55 bulk oxide glasses at room temperature, it gave a median 0.8 of the measured value, and 0.65 to 1.1 for eight in ten. About a quarter of those were measured as diffusivities, which we multiplied by our own heat capacities. For 19 oxide and nitride films the median was 0.8 too, but that range was 0.5 to 1.6, and it predicted the changes between one laboratory's films no better than assuming none. In–Zn and In–Ga–Zn oxides read 0.45 to 0.75, and no oxide of Hf or Zr could be checked. Other temperatures are nearly unchecked, and the cold values can be much lower still, as Si₃N₄'s was at 100 K.", "at_300_k_w_per_m_k": 0.936, "along_x_y_and_z_at_300_k_w_per_m_k": [0.908, 0.976, 0.924], "by_temperature_w_per_m_k": {"100 K": 0.422, "150 K": 0.614, "200 K": 0.757, "250 K": 0.861, "300 K": 0.936, "400 K": 1.03, "500 K": 1.09, "600 K": 1.12}}, "dielectric_response": {"method": "Perturbation theory in r²SCAN+rVV10 by our DFT code, on a shifted 2×2×2 mesh, with the ions' part from the harmonic modes at Γ. One soft mode can dominate that part in a cell.", "known_error": "These weren't themselves checked against measurements. In 356 oxide cells both constants were a median 2% above those of a method in VASP, whose static constant erred by about 25% against measured oxides. That one was 1.6 to 1.8 times too high for five of nine films with much La or Zr, and only 0.4 to 0.6 of the four highest measured constants, those of Nb₂O₅, SrTa₂O₆, LaLuO₃ and a bismuth borate.", "electronic_dielectric_constant": 4.82, "static_dielectric_constant": 21.5, "mean_born_charges_e": {"Hf": 5.39, "Nb": 5.97, "O": -2.46, "Si": 4.13, "Ti": 4.96}}, "run_times": ["r²SCAN+rVV10 relaxation, perturbation theory with a field and Allen–Feldman sums in our DFT code (101 atoms): 567 s on 16 vCPUs (AMD EPYC)."]}